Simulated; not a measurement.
{"formula": "Ag3Au8In", "space_group": "P2/m", "property": "plasma frequency and Fermi velocity", "method": {"name": "r²SCAN", "program": "The DFT code and BoltzTraP2 26.3.1", "known_error": "In our tests on 28 metals, its plasma frequencies missed the measured ones by 13% in the median and were mostly too high, most of all in the magnets Fe and FeSn, at 1.7 and 2.6 times the measured."}, "notes": ["BoltzTraP2 interpolated the bands from 15408 irreducible k-points. The sums over the Fermi surface are at 300 K, without spin–orbit coupling. The plasma frequency is Drude's, unscreened. All electrons are taken to have one mean free path λ, which isn't calculated. Correlations that make electrons heavier are left out."], "structure": {"cell": {"a": 5.081, "b": 5.874, "c": 7.133, "beta": 90.28}, "sites": [["Ag", "1a", 0, 0, 0], ["Ag", "2m", 0.3351, 0, 0.3327], ["Au", "2j", 0.5, 0.2474, 0], ["Au", "2n", 0.3323, 0.5, 0.3353], ["Au", "4o", 0.1662, 0.2467, 0.6662], ["In", "1b", 0, 0.5, 0]], "relaxed_in": "r²SCAN", "starting_structure": "a calculated one from the Alexandria database"}, "values": {"plasma_frequency_eV": 7.37, "rms_fermi_velocity_1e5_m_per_s": 11.8, "resistivity_times_mean_free_path_1e-16_ohm_m2": 11.1, "lowest_plasma_frequency_eV": 6.98, "highest_plasma_frequency_eV": 7.92, "resistivity_times_mean_free_path_along_best_axis_1e-16_ohm_m2": 9.68, "resistivity_times_mean_free_path_along_worst_axis_1e-16_ohm_m2": 12.2}, "ground_state": {"method": "r²SCAN", "program": "dft", "energy_above_hull_meV_per_atom": 13, "magnetic_order": "none"}, "notes_on_the_results": {"notes": ["The plasma frequency is 7.92 eV at 21° from [101], 7.18 along b and 6.98 along [10−1], with a root mean square of 7.37. On their own k-mesh, these sums have 0.27 states per eV and atom at the Fermi level.", "The resistivity times λ is 9.68 × 10⁻¹⁶ Ω m² at 20° from [101], 11.6 along b and 12.2 along [10−1], with a harmonic mean of 11.1."]}, "run_times": {"this_property": ["r²SCAN single point with band energies, 41 runs (12 atoms, 200 k-points): from 12 s (bands at 102 k-points) to 37 s (bands at 700 k-points) on 16 vCPUs (AMD EPYC), summing to 21 min.", "BoltzTraP2, band interpolation and Boltzmann transport, 4 runs (12 atoms, 7 bands): from 21 s (102 irreducible k-points) to 36 s (1,956 irreducible k-points) on 4 vCPUs (Intel Xeon), summing to 1.7 min.", "BoltzTraP2, band interpolation and Boltzmann transport, 2 runs (12 atoms, 7 bands): 85 s (5,405 irreducible k-points) and 11 min (15,408 irreducible k-points) on 32 vCPUs.", "Together these used 13 vCPU-hours."]}}